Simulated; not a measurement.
{"formula": "SrSi7N10", "space_group": "Pc", "property": "Seebeck coefficient against doping and temperature", "of": {"carriers": "electrons"}, "method": {"name": "Boltzmann equation at a constant relaxation time, on r²SCAN's bands with spin–orbit coupling", "program": "The DFT code and BoltzTraP2 26.3.1", "known_error": "In our only tests with gaps over 1 eV in r²SCAN, on three oxides and TiCoSb, whose gaps reach 2.2 eV, it fell short of all 14 measured coefficients, typically by a third."}, "notes": ["BoltzTraP2 interpolated the bands from 167 k-points that symmetry leaves distinct, and misses further points near the edges by about 1 meV.", "Each mass is that of one parabolic band with as many electrons and the same conductivity or Seebeck coefficient.", "The values without an axis are for grains of all orientations side by side. In so low a symmetry the axes are the conductivity's principal ones, which are found anew at each doping and temperature.", "While one sign of carrier conducts, the coefficient depends on how the relaxation time changes with energy, and not on its length. The second set of values has scattering in proportion to the density of states, which in doped crystals missed measurements by more, nearly always falling short, and sometimes had the wrong sign.", "The highest power factor is sought among the dopings of 10¹⁷ to 10²¹ per cm³ that give the coefficient the carriers' own sign, and leave the Fermi level within 0.5 eV of the gap.", "Doping only moves the Fermi level in the static crystal's bands, which is crude at 10²¹ per cm³. Phonon drag and polarons are left out, and whether the crystal can be so doped or so heated isn't calculated.", "The remaining notes are on the crystal's structure and ground state.", "The gap in r²SCAN is typically 20 to 30% too narrow, by our tests."], "values": {"net_doping_per_cm3": [1e+18, 1e+19, 1e+20, 1e+21], "seebeck_coefficient_microvolt_per_K": {"300 K": [-397, -207, -65, -29], "600 K": [-488, -293, -122, -52], "900 K": [-552, -356, -177, -74]}, "seebeck_coefficient_with_scattering_by_density_of_states_microvolt_per_K": {"300 K": [-345, -162, -35, 26], "600 K": [-432, -238, -67, 56], "900 K": [-484, -287, -102, 46]}, "seebeck_coefficient_by_axis_microvolt_per_K": {"best conducting": {"300 K": [-397, -207, -66, -37], "600 K": [-490, -295, -126, -59], "900 K": [-557, -361, -183, -79]}, "second": {"300 K": [-397, -208, -67, -32], "600 K": [-491, -296, -128, -56], "900 K": [-558, -362, -184, -79]}, "third": {"300 K": [-395, -205, -62, -1], "600 K": [-482, -286, -111, -24], "900 K": [-537, -340, -157, -51]}}, "conductivity_over_relaxation_time_1e18_per_ohm_m_s": {"300 K": [0.058, 0.57, 5.2, 23], "600 K": [0.053, 0.53, 4.8, 21], "900 K": [0.045, 0.44, 3.9, 19]}, "conductivity_over_relaxation_time_by_axis_1e18_per_ohm_m_s": {"best conducting": {"300 K": [0.062, 0.62, 5.7, 30], "600 K": [0.058, 0.58, 5.2, 27], "900 K": [0.05, 0.49, 4.4, 24]}, "second": {"300 K": [0.06, 0.6, 5.5, 28], "600 K": [0.056, 0.56, 5.1, 26], "900 K": [0.049, 0.48, 4.3, 23]}, "third": {"300 K": [0.051, 0.5, 4.4, 12], "600 K": [0.046, 0.45, 3.9, 11], "900 K": [0.037, 0.36, 3.1, 11]}}, "fermi_level_above_the_conduction_band_bottom_eV": {"300 K": [-0.05, 0.02, 0.15, 0.44], "600 K": [-0.17, -0.04, 0.13, 0.41], "900 K": [-0.31, -0.12, 0.09, 0.38]}, "conductivity_mass_in_electron_masses": {"300 K": [0.49, 0.49, 0.54, 1.2], "600 K": [0.53, 0.53, 0.59, 1.3], "900 K": [0.63, 0.63, 0.71, 1.5]}, "seebeck_mass_in_electron_masses": {"300 K": [0.47, 0.47, 0.48, 0.96], "600 K": [0.48, 0.48, 0.5, 0.88], "900 K": [0.52, 0.53, 0.56, 0.85]}, "highest_power_factor_over_relaxation_time_1e10_W_per_m_K2_s": {"300 K": 2.8, "600 K": 7.2, "900 K": 13}, "doping_at_that_power_factor_per_cm3": {"300 K": 3e+19, "600 K": 7e+19, "900 K": 2e+20}, "seebeck_coefficient_at_that_power_factor_microvolt_per_K": {"300 K": -138, "600 K": -141, "900 K": -140}, "gap_of_these_bands_eV": 4.55}, "structure": {"cell": {"a": 6.835, "b": 6.729, "c": 9.61, "beta": 106.11}, "sites": [["Sr", "2a", 0.005, 0.0507, 0.0054], ["Si", "2a", 0.1015, 0.3761, 0.3556], ["Si", "2a", 0.2852, 0.3654, 0.6721], ["Si", "2a", 0.4121, 0.0258, 0.3372], ["Si", "2a", 0.467, 0.3708, 0.9773], ["Si", "2a", 0.5972, 0.0267, 0.649], ["Si", "2a", 0.6548, 0.3805, 0.2811], ["Si", "2a", 0.8419, 0.395, 0.5913], ["N", "2a", 0.0635, 0.3821, 0.532], ["N", "2a", 0.2037, 0.156, 0.3335], ["N", "2a", 0.2471, 0.416, 0.8405], ["N", "2a", 0.3827, 0.1317, 0.6879], ["N", "2a", 0.4524, 0.4619, 0.1411], ["N", "2a", 0.5043, 0.1175, 0.9931], ["N", "2a", 0.6319, 0.1298, 0.3006], ["N", "2a", 0.6644, 0.4986, 0.4406], ["N", "2a", 0.7952, 0.1659, 0.6437], ["N", "2a", 0.872, 0.422, 0.2263]], "relaxed_in": "r²SCAN", "starting_structure": "a calculated one from the Materials Project"}, "ground_state": {"method": "r²SCAN", "program": "dft", "energy_above_hull_meV_per_atom": 16, "magnetic_order": "none"}, "notes_on_the_results": {"notes": ["The bands have a gap of 4.55 eV, against a gap of 4.55 eV without spin–orbit coupling.", "Within 0.3 eV of their bottom, the conduction bands have minima at Γ (one valley)."]}, "run_times": {"this_property": ["r²SCAN+SOC single point with band energies, 3 runs (36 atoms, 24 k-points): from 62 s (bands at 32 k-points) to 2.6 min (bands at 133 k-points) on 16 vCPUs (AMD EPYC), summing to 4.8 min.", "BoltzTraP2, band interpolation and Boltzmann transport (36 atoms, 34 bands, 167 irreducible k-points): 7 s on 4 vCPUs (AMD EPYC).", "BoltzTraP2, band interpolation and search for valleys (36 atoms, 34 bands, 167 irreducible k-points): 4 s on 4 vCPUs (AMD EPYC).", "Together these used 77 vCPU-minutes."]}}